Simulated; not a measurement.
{"formula": "SrNiN", "space_group": "Pnma", "property": "pair of antisites", "of": {"defect": "Ni and Sr on each other's sites", "charge": 0}, "method": {"name": "r²SCAN supercell, relaxed in a fixed cell", "program": "dft", "known_error": "It wasn't checked against measurement; in our tests larger cells changed it by up to 0.52 eV, and may change it by more where the two atoms aren't neighbours or leave their sites."}, "notes": ["An element's sites are numbered in the order in which the structure lists them.", "The remaining notes are on the crystal's structure and ground state.", "r²SCAN can give a metal moments that are too large, or that the real one lacks, and can choose the wrong order."], "caution": "Some of these results are doubtful; see the notes after them.", "values": {"energy_to_exchange_two_nearby_atoms_eV": null}, "structure": {"cell": {"a": 9.071, "b": 13.212, "c": 5.215}, "sites": [["Sr", "4c", 0.0082, 0.25, 0.0059], ["Sr", "8d", 0.1676, 0.5867, 0.5227], ["Ni", "4a", 0, 0, 0], ["Ni", "8d", 0.1602, 0.1606, 0.5356], ["N", "4c", 0.2401, 0.25, 0.3086], ["N", "8d", 0.0801, 0.0776, 0.7647]], "relaxed_in": "r²SCAN", "starting_structure": "a calculated one from the Materials Project"}, "ground_state": {"method": "r²SCAN", "program": "dft", "energy_above_hull_meV_per_atom": 0, "magnetic_order": "ferrimagnetic", "kind_of_order_is_decided_in_this_method": false}, "notes_on_the_results": {"notes": ["Those differ slightly, which adds to the error of any difference between the runs, and can by itself fail a check.", "Its energy isn't settled. It changes the moments of atoms over 5.1 Å away by up to 0.6 μB, so the supercell has left the crystal's magnetic state. A pair that lies 0.93 eV above the cheapest fails a check. It changes the moments of atoms over 5.2 Å away by up to 0.9 μB, so the supercell has left the crystal's magnetic state. In a supercell of 72 atoms that repeats every 10.4 Å, the calculation gave 4.05 eV for the exchange of Ni2–Sr1 (3.30 Å). The cell's net moment changed by −1.29 μB. A lone swap's energy in this crystal may be very different, so nothing here counts as a value. Ni2–Sr2 (3.24 Å), Ni2–Sr2 (3.26 Å), Ni2–Sr2 (3.13 Å), Ni2–Sr2 (3.14 Å), Ni2–Sr2 (3.15 Å), Ni2–Sr1 (3.38 Å), another Ni2–Sr1 (3.38 Å), Ni1–Sr2 (3.23 Å), Ni2–Sr1 (6.11 Å), another Ni1–Sr2 (3.23 Å), Ni1–Sr2 (3.13 Å) and another Ni1–Sr2 (3.13 Å) don't count, since on relaxing one of the two atoms goes back to its own site, or to another site of its element, or a like atom takes the site that it left. But the exchange of Ni2–Sr2 (3.24 Å) then leaves another defect, with an atom of Ni 2.6 Å from the nearest Ni site. That takes only about 2.6 eV, on the relaxation's k-points and with no further check, so the crystal may disorder more easily than its swap suggests.", "The remaining notes are on the crystal's structure and ground state.", "The magnetic order is undecided, since the lowest states are too close to rank with confidence.", "In its magnetic order, a distortion shifts atoms by up to 0.02 Å, which is averaged out in the structure that is given.", "The ground state's bands, in r²SCAN, touch or overlap only slightly, and that functional can close a real gap."]}, "run_times": {"this_property": ["The learned potential PET-OMat, relaxations of a supercell with an antisite pair, 2 runs (72 atoms): 2.4 min (27 defect positions) and 2.7 min (11 defect positions) on 16 vCPUs (AMD EPYC).", "r²SCAN relaxation in a fixed cell, 34 runs (72 atoms, 18 k-points, spin-polarised): from 4.0 min (5 steps) to 28 min (32 steps) on 16 vCPUs (AMD EPYC), summing to 6.0 h.", "r²SCAN single point, 61 runs (spin-polarised): from 28 s (36 atoms, 36 k-points) to 5.9 min (72 atoms, 18 k-points) on 16 vCPUs (AMD EPYC), summing to 3.1 h.", "r²SCAN single point, 10 runs (72 atoms, 144 k-points, spin-polarised): 6.9 to 24 min each on 32 vCPUs, summing to 1.8 h.", "r²SCAN single point (72 atoms, 18 k-points, spin-polarised): 23 min on 16 vCPUs (AMD EPYC).", "r²SCAN relaxation in a fixed cell, with its SCF unconverged, 2 runs (72 atoms, 18 k-points, spin-polarised): 36 min and 1.9 h (6 steps) on 16 vCPUs (AMD EPYC).", "r²SCAN relaxation in a fixed cell, unfinished (72 atoms, 18 k-points, spin-polarised): 5.0 h on 32 vCPUs (AMD EPYC).", "r²SCAN relaxation in a fixed cell (72 atoms, 18 k-points, spin-polarised, 8 steps): 4.7 h on 32 vCPUs (AMD EPYC).", "r²SCAN relaxation in a fixed cell (72 atoms, 18 k-points, spin-polarised, 7 steps): 96 min on 16 vCPUs (AMD EPYC).", "Together these used 587 vCPU-hours.", "Its runs, timed or not, include those on the perfect crystal."]}}